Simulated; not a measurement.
{"formula": "Fe2WSi", "space_group": "P4/mmm", "property": "altermagnetism and spin splitting", "method": {"name": "r²SCAN", "program": "dft", "known_error": "Its classing of a given order agreed with a second analysis for all 137 antiferromagnets in our tests, so it is as sure as the calculated order and structure."}, "notes": ["The values leave out spin–orbit coupling.", "The remaining notes are on the crystal's structure and ground state.", "r²SCAN puts the magnetic metals Cr, Fe and Co too low in energy beside many of their compounds, so one that has been made can seem unstable, most of all where that element is among its competing phases.", "r²SCAN can give a metal moments that are too large, or that the real one lacks, and can choose the wrong order."], "structure": {"cell": {"a": 2.904, "c": 5.847}, "sites": [["Fe", "2g", 0, 0, 0.2719], ["W", "1c", 0.5, 0.5, 0], ["Si", "1d", 0.5, 0.5, 0.5]], "relaxed_in": "r²SCAN", "starting_structure": "a calculated one from the Alexandria database"}, "values": {"is_altermagnet": false, "largest_spin_moment_within_a_sphere_μB": 2.07}, "ground_state": {"method": "r²SCAN", "program": "dft", "energy_above_hull_meV_per_atom": 163, "magnetic_order": "antiferromagnetic"}, "notes_on_the_results": {"notes": ["In the calculated order, spins are parallel out to 2.67 Å, and opposed in all of the Fe–Fe pairs at 2.90 Å and in all at 3.18 Å. The real crystal's pattern can be another.", "It isn't an altermagnet, since a translation takes one spin's atoms to the other's, which makes the two spins' bands the same at every k-point. None of the orders that were searched is one."]}}